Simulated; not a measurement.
{"formula": "Sc4AgAl", "space_group": "C2/m", "property": "plasma frequency and Fermi velocity", "method": {"name": "r²SCAN", "program": "The DFT code and BoltzTraP2 26.3.1", "known_error": "In our tests on 28 metals, its plasma frequencies missed the measured ones by 13% in the median and were mostly too high, most of all in the magnets Fe and FeSn, at 1.7 and 2.6 times the measured."}, "notes": ["BoltzTraP2 interpolated the bands from 1130 irreducible k-points. The sums over the Fermi surface are at 300 K, without spin–orbit coupling. The plasma frequency is Drude's, unscreened. All electrons are taken to have one mean free path λ, which isn't calculated. Correlations that make electrons heavier are left out.", "These are the figures of the magnetic order that is given, and can change much with that order.", "The remaining notes are on the crystal's structure and ground state.", "r²SCAN can give a metal moments that are too large, or that the real one lacks, and can choose the wrong order."], "caution": "The crystal's structure or ground state is in some doubt; see the notes after the results.", "values": {"plasma_frequency_eV": 2.84, "rms_fermi_velocity_1e5_m_per_s": 3.24, "resistivity_times_mean_free_path_1e-16_ohm_m2": 21.4, "lowest_plasma_frequency_eV": 2.36, "highest_plasma_frequency_eV": 3.4, "resistivity_times_mean_free_path_along_best_axis_1e-16_ohm_m2": 16.6, "resistivity_times_mean_free_path_along_worst_axis_1e-16_ohm_m2": 28.0, "spin_polarisation_of_current_percent": 5}, "structure": {"cell": {"a": 11.771, "b": 3.37, "c": 6.797, "beta": 106.74}, "sites": [["Sc", "4i", 0.3453, 0, 0.6725], ["Sc", "4i", 0.3467, 0, 0.1738], ["Ag", "2a", 0, 0, 0], ["Al", "2c", 0, 0, 0.5]], "relaxed_in": "r²SCAN", "starting_structure": "a calculated one from the Alexandria database"}, "ground_state": {"method": "r²SCAN", "program": "dft", "energy_above_hull_meV_per_atom": 52, "magnetic_order": "ferromagnetic", "kind_of_order_is_decided_in_this_method": false}, "notes_on_the_results": {"notes": ["The plasma frequency is 3.40 eV along b, 2.66 at 6° from c and 2.36 at 6° from the normal to the bc plane, with a root mean square of 2.84.", "The resistivity times λ is 16.6 × 10⁻¹⁶ Ω m² along b, 22.6 at 8° from c and 28.0 at 8° from the normal to the bc plane, with a harmonic mean of 21.4.", "The mean plasma frequency is 2.05 eV for the majority spin and 1.96 eV for the minority spin, which add in squares. In these sums the two spins have 0.41 and 0.23 states per eV and atom, with root-mean-square velocities of 2.92 and 3.75 × 10⁵ m/s. With one relaxation time, the current's spin polarisation is 5%, in favour of the majority spin.", "The remaining notes are on the crystal's structure and ground state.", "The magnetic order is undecided, since the lowest states are too close to rank with confidence."]}, "run_times": {"this_property": ["r²SCAN single point with band energies, 6 runs (6 atoms, 864 k-points, spin-polarised): from 21 s (bands at 148 k-points) to 29 s (bands at 320 k-points) on 16 vCPUs (AMD EPYC), summing to 2.5 min.", "BoltzTraP2, band interpolation and Boltzmann transport, 3 runs (6 atoms, 11 bands): from 5 s (148 irreducible k-points) to 9 s (1,130 irreducible k-points) on 4 vCPUs (AMD EPYC), summing to 20 s.", "Together these used 41 vCPU-minutes."]}}